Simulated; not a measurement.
{"material": "amorphous Al₆₇Y₃₃ oxynitride with 28% N", "family": "silicate glasses and oxynitrides", "design": {"base": "Al", "second": "Y", "second_percent": 33, "third": null, "third_percent": 0, "fourth": null, "fourth_percent": 0, "nitrogen": 28}, "nominal_atomic_percent": {"Al": 28.93, "N": 15.91, "O": 40.91, "Y": 14.25}, "method": "One cell of this glass, which learned potentials quenched from the melt and DFT then relaxed. One cell's values scatter about the glass's. Springs kept the hot anions from pairing. So fast a quench leaves more disorder than a real glass has, and the composition may really crystallise or unmix. VASP then calculated the cells in r²SCAN+rVV10 at one k-point, without spin. A cell counts as relaxed if no force is over 0.15 eV/Å. A learned potential proposes how the ions follow a strain or a field, and directions in which it slides are pinned. That can leave one cell's modulus a fifth too high. The moduli are Voigt's averages, an upper bound. Neighbours are counted within 1.32 times the cation's usual distance to its three nearest anions, and their means are over the cations. The mean bond length averages each kind of bond's median. The formation energy is from the elements' crystals and molecules, whose runs had their own cutoff and k-meshes, with no correction. The electrons' responses are plain r²SCAN's. The spectrum is of independent electrons on a finer mesh, with the empty bands raised by HSE06's shift. Tauc's line is fitted where α is 30,000 to 200,000 per cm, and no gap is given where it ends well below the cells' lowest transitions. The index is at 633 nm, from ε∞ in a finite field, with that spectrum's dispersion.", "check_against_measurements": {"summary": "Against measurements on dense films and bulk glasses of oxides and oxynitrides, this method's mean error, and its root-mean-square error in a change, were: density 1% low and 5% (45 cases); Young's modulus 18% low and 21% (29 cases); index 1% high and 3% (34 cases); dielectric constant κ 3% low and 37% (76 cases); Tauc gap 13% low and 23% (31 cases, and 1 with no value). Over amorphous materials of all sorts, they were 1% high and 2% for 50 bond lengths, and 1% high and 13% for 53 coordination numbers. No formation energy or thermal conductivity was compared.", "properties": {"density": {"bar": "met", "least_change_taken_as_resolved": "12%"}, "Young's modulus": {"bar": "missed, with an error in a change of 21% (23% among films), against a bar of 11% and 64% for predicting no change", "least_change_taken_as_resolved": "26%"}, "refractive index": {"bar": "missed, with an error in a change of 4.1% among films, against a bar of 3.5% and 19% for predicting no change", "least_change_taken_as_resolved": "7%"}, "dielectric constant κ": {"bar": "missed, with an error in a change of 37% (45% among films), against a bar of 15% and 90% for predicting no change", "least_change_taken_as_resolved": "45%"}, "Tauc gap": {"bar": "missed, with an error in a change of 23%, against a bar of 9% and 39% for predicting no change", "least_change_taken_as_resolved": "26%"}, "mean bond length": {"bar": "missed, with an error in a change of 2.7% among films, against a bar of 2% and 22% for predicting no change", "least_change_taken_as_resolved": "4%"}, "mean coordination number": {"bar": "missed, with an error in a change of 13% (15% among films), against a bar of 10% and 69% for predicting no change", "least_change_taken_as_resolved": "17%"}}}, "atoms_in_the_cell": {"Al": 30, "N": 16, "O": 42, "Y": 14}, "density_g_per_cm3": 3.948, "youngs_modulus_gpa": 157.218, "mean_coordination": 4.886, "mean_bond_length_angstrom": 2.032, "formation_energy_ev_per_atom": -2.873, "static_dielectric_constant": 13.506, "refractive_index": 1.935, "tauc_gap_ev": 4.146, "bulk_modulus_gpa": 131.142, "shear_modulus_gpa": 60.459, "electronic_dielectric_constant": 3.635, "hse06_gap_between_levels_at_gamma_ev": 4.113, "failures": [], "structure_from_the_learned_potential": {"cubic_cell_side_angstrom": 10.754, "positions_angstrom": {"Al": [[10.414, 1.548, 10.214], [5.813, 1.242, 4.899], [10.155, 5.884, 4.499], [0.807, 2.318, 1.7], [10.393, 3.075, 4.249], [10.489, 6.82, 9.094], [6.638, 7.736, 8.56], [3.262, 3.496, 0.621], [5.862, 2.336, 7.807], [7.834, 3.468, 5.124], [9.981, 9.263, 0.365], [3.382, 1.966, 5.189], [4.873, 4.17, 5.601], [2.134, 4.574, 3.491], [1.698, 3.946, 5.976], [2.244, 4.903, 8.988], [7.169, 6.034, 4.007], [2.798, 9.751, 3.967], [6.178, 2.248, 10.651], [4.436, 0.928, 2.206], [3.417, 6.328, 7.177], [8.265, 10.63, 9.208], [1.005, 8.322, 6.013], [8.984, 2.014, 7.318], [5.244, 5.166, 9.68], [8.528, 3.979, 1.695], [8.806, 6.629, 6.498], [3.998, 6.926, 4.714], [1.972, 10.403, 1.034], [0.516, 9.87, 8.423]], "N": [[1.393, 1.252, 0.318], [6.026, 3.458, 9.285], [8.496, 5.299, 5.206], [5.991, 10.194, 5.331], [10.24, 7.405, 5.56], [4.683, 5.859, 6.061], [6.752, 6.229, 9.614], [4.9, 2.402, 6.258], [9.693, 2.543, 8.872], [1.838, 3.92, 1.783], [4.557, 1.917, 3.683], [10.045, 10.461, 9.721], [4.472, 2.026, 0.714], [0.647, 4.524, 4.606], [3.705, 6.025, 9.002], [2.818, 7.921, 6.367]], "O": [[5.083, 0.786, 8.492], [9.82, 2.215, 1.108], [9.731, 2.318, 5.708], [7.52, 7.771, 7.004], [0.78, 8.112, 8.587], [2.233, 10.328, 8.368], [2.718, 3.409, 9.698], [7.207, 0.814, 10.307], [7.171, 2.831, 1.316], [2.034, 5.022, 7.244], [2.968, 0.168, 5.281], [2.936, 10.701, 2.488], [7.851, 7.812, 3.951], [0.78, 5.541, 9.653], [7.338, 1.867, 4.33], [7.39, 5.321, 2.308], [7.5, 9.04, 9.501], [2.306, 7.243, 0.628], [9.877, 7.526, 10.64], [5.987, 0.009, 2.046], [1.798, 2.225, 6.144], [6.282, 4.267, 4.521], [8.67, 9.434, 1.555], [4.533, 4.837, 0.776], [1.166, 9.26, 4.368], [5.509, 6.645, 3.596], [8.995, 3.378, 3.291], [3.171, 3.837, 4.799], [3.928, 8.489, 3.692], [0.052, 9.827, 6.744], [0.608, 9.377, 1.451], [9.335, 6.041, 8.074], [3.402, 9.936, 0.011], [9.283, 10.519, 4.19], [0.595, 1.848, 3.408], [2.895, 6.122, 3.474], [7.505, 3.001, 6.963], [5.04, 8.622, 8.621], [9.135, 4.946, 0.376], [10.242, 6.45, 2.811], [8.257, 0.381, 7.508], [5.815, 8.091, 1.147]], "Y": [[8.256, 0.928, 2.461], [8.289, 4.363, 9.1], [0.602, 5.925, 1.039], [6.094, 8.917, 3.331], [7.769, 6.955, 0.694], [8.102, 9.621, 5.9], [9.998, 8.612, 3.307], [4.066, 6.875, 1.736], [2.886, 8.149, 9.443], [3.114, 1.235, 9.488], [5.697, 9.889, 10.596], [0.539, 0.552, 5.257], [4.316, 9.895, 6.898], [5.594, 3.703, 2.543]]}}, "structure_relaxed_by_dft": {"cubic_cell_side_angstrom": 10.746, "positions_angstrom": {"Al": [[10.412, 1.542, 10.216], [5.814, 1.251, 4.9], [10.137, 5.874, 4.486], [0.815, 2.306, 1.708], [10.382, 3.064, 4.246], [10.475, 6.808, 9.089], [6.647, 7.733, 8.564], [3.269, 3.489, 0.61], [5.867, 2.33, 7.804], [7.825, 3.472, 5.123], [9.963, 9.247, 0.364], [3.384, 1.966, 5.189], [4.868, 4.173, 5.6], [2.134, 4.568, 3.491], [1.69, 3.943, 5.977], [2.242, 4.903, 8.98], [7.154, 6.022, 4.004], [2.79, 9.75, 3.958], [6.172, 2.25, 10.648], [4.433, 0.927, 2.205], [3.423, 6.325, 7.172], [8.256, 10.636, 9.205], [0.996, 8.31, 6.013], [8.98, 2.016, 7.315], [5.242, 5.162, 9.673], [8.518, 3.97, 1.694], [8.805, 6.616, 6.492], [3.989, 6.927, 4.713], [1.971, 10.39, 1.026], [0.497, 9.86, 8.406]], "N": [[1.393, 1.251, 0.315], [6.019, 3.459, 9.278], [8.483, 5.292, 5.206], [5.996, 10.194, 5.33], [10.232, 7.392, 5.548], [4.696, 5.867, 6.058], [6.747, 6.229, 9.623], [4.901, 2.406, 6.259], [9.695, 2.531, 8.872], [1.854, 3.904, 1.783], [4.552, 1.915, 3.684], [10.039, 10.454, 9.717], [4.472, 2.025, 0.715], [0.643, 4.52, 4.601], [3.707, 6.024, 8.997], [2.813, 7.909, 6.36]], "O": [[5.087, 0.78, 8.493], [9.813, 2.195, 1.117], [9.731, 2.313, 5.71], [7.538, 7.771, 7.011], [0.76, 8.106, 8.568], [2.208, 10.328, 8.34], [2.726, 3.407, 9.679], [7.203, 0.819, 10.311], [7.165, 2.832, 1.313], [2.042, 5.031, 7.234], [2.962, 0.172, 5.273], [2.938, 10.688, 2.476], [7.843, 7.792, 3.928], [0.779, 5.533, 9.647], [7.334, 1.88, 4.325], [7.377, 5.308, 2.304], [7.499, 9.042, 9.497], [2.304, 7.235, 0.612], [9.859, 7.517, 10.627], [5.985, 0.017, 2.048], [1.807, 2.222, 6.157], [6.271, 4.267, 4.514], [8.657, 9.427, 1.556], [4.531, 4.836, 0.774], [1.165, 9.253, 4.37], [5.495, 6.636, 3.587], [8.995, 3.385, 3.286], [3.169, 3.839, 4.804], [3.926, 8.488, 3.7], [0.011, 9.812, 6.732], [0.608, 9.363, 1.443], [9.337, 6.017, 8.06], [3.39, 9.928, 10.739], [9.276, 10.51, 4.184], [0.607, 1.842, 3.414], [2.884, 6.123, 3.463], [7.503, 2.997, 6.959], [5.042, 8.61, 8.617], [9.139, 4.936, 0.381], [10.215, 6.441, 2.8], [8.239, 0.39, 7.506], [5.807, 8.096, 1.148]], "Y": [[8.24, 0.924, 2.458], [8.288, 4.353, 9.103], [0.603, 5.918, 1.041], [6.091, 8.91, 3.327], [7.764, 6.952, 0.716], [8.115, 9.621, 5.9], [9.995, 8.608, 3.303], [4.065, 6.877, 1.728], [2.877, 8.145, 9.423], [3.101, 1.234, 9.458], [5.686, 9.887, 10.581], [0.55, 0.549, 5.265], [4.317, 9.882, 6.886], [5.581, 3.7, 2.539]]}}, "run_times": ["melt and quench on the learned potential PET-MAD-S 1.6 (with VASP's single points, to correct its pressure), 6 runs (97 to 102 atoms): 3,048 to 6,512 s each on 4 vCPUs (AMD EPYC, Intel Xeon).", "r²SCAN+rVV10 relaxation in VASP, 6 runs (97 to 102 atoms): 295 to 757 s each on 16 vCPUs (AMD EPYC, Intel Xeon).", "r²SCAN response to a field in VASP, 4 runs (97 to 102 atoms): 744 to 1,885 s each on 16 vCPUs (AMD EPYC, Intel Xeon).", "r²SCAN+rVV10 force constants in VASP, 4 runs (97 to 102 atoms): 462 to 822 s each on 16 vCPUs (AMD EPYC).", "r²SCAN+rVV10 elastic constants in VASP, 6 runs (97 to 102 atoms): 652 to 1,223 s each on 16 vCPUs (AMD EPYC, Intel Xeon).", "HSE06 levels in VASP, 4 runs (97 to 102 atoms): 163 to 213 s each on 16 vCPUs (AMD EPYC).", "r²SCAN optical spectrum in VASP, 4 runs (97 to 102 atoms): 472 to 924 s each on 16 vCPUs (AMD EPYC, Intel Xeon)."]}